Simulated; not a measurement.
{"formula": "Cs2SnI6", "space_group": "Fm-3m", "property": "the gap and the moments in a hybrid functional", "method": {"name": "a hybrid functional, starting from the crystal as relaxed in r²SCAN+rVV10", "program": "dft", "settings": {"hybrid": "r2SCANh"}, "run_in": "r²SCANh", "as_run": ["The DFT code calculated the crystal as relaxed in r²SCAN+rVV10, with no atom moved, in r²SCANh, which has 10% exact exchange at every range, with the rest of exchange and correlation from r²SCAN."], "in_general": "Bands and any moments are made self-consistent in the hybrid from the ground state's magnetic order, with atoms held and without spin–orbit coupling. The less a crystal screens, the more exact exchange it needs. In our tests against 125 nonmagnetic solids' measured gaps, HSE06 was mostly nearer where PBE0 gave under 5 eV, which averaged 0.5 too wide. PBE0 was nearer above. Beyond 6.5 eV both fell short. The DFT code gives the levels and the moments, and our own scripts find the band edges among them.", "caveats": ["Spin–orbit coupling, which is left out, may narrow this gap. In our tests on 207 iodides, pooled over methods from PBE and r²SCAN to hybrids and G₀W₀, it took 0.2 eV off the gap in the median, and up to 0.5."]}, "notes": ["The DFT code calculated the crystal as relaxed in r²SCAN+rVV10, with no atom moved, in r²SCANh, which has 10% exact exchange at every range, with the rest of exchange and correlation from r²SCAN."], "structure": {"cell": {"a": 11.613}, "sites": [["Cs", "8c", 0.25, 0.25, 0.25], ["Sn", "4a", 0, 0, 0], ["I", "24e", 0.2474, 0, 0]], "relaxed_in": "r²SCAN+rVV10", "starting_structure": "a measured one from the Crystallography Open Database"}, "values": {"band_gap_by_r²SCANh_in_eV": 0.8}, "notes_on_the_results": {"notes": ["Band gap (r²SCANh): 0.80 eV, direct, at Γ. Spin–orbit coupling, which is left out, may narrow this gap. In our tests on 207 iodides, pooled over methods from PBE and r²SCAN to hybrids and G₀W₀, it took 0.2 eV off the gap in the median, and up to 0.5. r²SCAN+rVV10's own gap is 0.26 eV, and direct."]}, "run_times": {"this_calculation": ["r²SCANh single point (9 atoms, 4×4×4 k-mesh): 27 s on 16 vCPUs (AMD EPYC).", "r²SCANh single point with band energies (9 atoms, 4×4×4 k-mesh, bands at 2 k-points): 49 s on 16 vCPUs (Intel Xeon).", "Together these used 20 vCPU-minutes."]}}